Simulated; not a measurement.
{"material": "amorphous Sr₀.₇Al₀.₃O₀.₉₉N₀.₁₁ on Ge", "family": "amorphous insulators on silicon, germanium and other cubic channels", "design": {"channel": "Ge", "host": "Sr", "guest": "Al", "share": 0.3, "nitrogen": 0.1}, "what": "one cell of amorphous Sr₀.₇Al₀.₃O₀.₉₉N₀.₁₁", "formula": "Al16Sr37N6O52", "method": "Quenched from the melt with the learned potential PET-MAD, which also gave the vibrations, and relaxed with its cell in r²SCAN (our DFT code). The gap with vibrations is from one snapshot, so its difference from the gap at rest is noisy. A gap is at Γ. It passes over one filled level for every 20 anions, and up to as many empty ones that are spread over fewer than ten atoms. Our DFT code is version 0.2.0, and VASP is version 6.6.1, in our patched build r10. PET-MAD gives forces in two ways, as the gradient of its energy and by a quicker direct prediction, which needn't agree with it. This cell was quenched with the gradient, and the glasses in the method's own check against measurements with the direct forces. The optical permittivity is from r²SCAN in VASP.", "check_against_measurements": {"summary": "This method failed its check, against internal photoemission from one group on 12 channels and photoemission from seven groups on silicon. Between channels, a change in the insulator's conduction edge over the channel's valence edge was 0.68 eV off (root mean square), where 0.5 was allowed and predicting no change gives 0.70. A change of insulator was 0.69 eV off for electrons, against 0.64, and 0.87 for holes, against 0.92. Without silica, both were about twice as far off as predicting no change. Against internal photoemission, the conduction edges of insulators other than silica lay 0.5 eV too low on silicon, on average, and 0.5 eV too high on germanium. Barriers for holes were 0.7 eV too high on average, and Al₂O₃'s and HfO₂'s on silicon 0.9 to 2.3 eV too high. Nine of the alloy channels weren't compared, SiGe among them. The channel's gap, which the barrier for electrons subtracts, is unchecked, as are the density, the permittivity and the bonds.", "properties": {}}, "caveats": ["By our own rule, a cell is partly crystallised if its cations' strongest Bragg peak is over half a perfect crystal's. Glassy ones have 0.15 to 0.4 of it, and some lie between.", "The hybrid's gaps of these glasses can miss those of real films by about 2 eV either way. Silica's is 9.9 eV against a measured 8.9 (Afanas'ev and Stesmans, 2000)."], "quench_ps": 13.8, "partly_crystallised": false, "density_g_cm3": 3.91, "optical_permittivity_zz": 3.207, "gap_ev": {"r2scan": 1.872, "hse06": 2.681, "dielectric_dependent_pbe0": 3.861, "dielectric_dependent_pbe0_with_vibrations": 3.77}, "cations": {"Al": {"anions_around": 4.0, "median_bond_angstrom": 1.794}, "Sr": {"anions_around": 5.351, "median_bond_angstrom": 2.532}}, "largest_force_left_ev_angstrom": 0.033, "structure_from_learned_potential": {"lattice_angstrom": [[12.535, 0.0, 0.0], [0.0, 12.535, 0.0], [0.0, 0.0, 12.535]], "sites_fractional": [["O", 0.7756, 0.716, 0.7606], ["O", 0.8686, 0.6163, 0.9569], ["O", 0.9926, 0.4367, 0.9145], ["Sr", 0.6965, 0.2647, 0.9737], ["O", 0.908, 0.7285, 0.1965], ["Sr", 0.7104, 0.4912, 0.4376], ["Sr", 0.5942, 0.4401, 0.7807], ["Sr", 0.6315, 0.7304, 0.6242], ["Sr", 0.0156, 0.0485, 0.3198], ["Sr", 0.1034, 0.0247, 0.0579], ["Sr", 0.7932, 0.883, 0.8675], ["O", 0.5592, 0.0745, 0.5799], ["N", 0.5525, 0.3779, 0.5665], ["N", 0.0486, 0.8116, 0.9979], ["O", 0.4125, 0.4746, 0.3918], ["Sr", 0.3979, 0.9489, 0.2113], ["Al", 0.3997, 0.3927, 0.906], ["Sr", 0.0214, 0.5852, 0.2516], ["O", 0.4148, 0.8636, 0.9296], ["Sr", 0.7444, 0.6579, 0.1079], ["O", 0.6404, 0.9857, 0.7735], ["Al", 0.7423, 0.1625, 0.3376], ["Al", 0.3133, 0.4659, 0.7417], ["Sr", 0.9471, 0.1081, 0.8026], ["O", 0.4022, 0.8121, 0.3363], ["O", 0.5012, 0.2739, 0.1993], ["O", 0.3162, 0.3849, 0.0206], ["Sr", 0.4517, 0.6678, 0.958], ["Al", 0.2394, 0.1558, 0.4088], ["Sr", 0.9207, 0.7615, 0.6468], ["O", 0.1168, 0.1333, 0.4805], ["O", 0.9888, 0.2494, 0.2669], ["Al", 0.0069, 0.5193, 0.4878], ["O", 0.778, 0.8085, 0.5262], ["N", 0.8289, 0.0532, 0.3726], ["O", 0.5599, 0.0549, 0.1275], ["Sr", 0.2013, 0.7819, 0.3706], ["O", 0.4983, 0.8621, 0.6427], ["Al", 0.5859, 0.1648, 0.2085], ["N", 0.3259, 0.3198, 0.7907], ["O", 0.1971, 0.9424, 0.8773], ["Al", 0.7148, 0.1096, 0.787], ["O", 0.7664, 0.2872, 0.4052], ["O", 0.1357, 0.2157, 0.0904], ["O", 0.6011, 0.1376, 0.347], ["Sr", 0.3312, 0.8374, 0.7441], ["Sr", 0.1859, 0.2894, 0.6327], ["Al", 0.5285, 0.9904, 0.6874], ["Al", 0.1718, 0.7654, 0.0766], ["O", 0.6441, 0.6296, 0.9319], ["O", 0.3343, 0.0636, 0.0065], ["O", 0.1171, 0.5908, 0.4304], ["Sr", 0.2296, 0.4273, 0.4015], ["O", 0.0574, 0.3944, 0.5375], ["Sr", 0.1492, 0.3383, 0.9285], ["Sr", 0.9557, 0.2573, 0.4501], ["O", 0.9092, 0.49, 0.3927], ["O", 0.3338, 0.4957, 0.6002], ["Sr", 0.4072, 0.932, 0.4813], ["Sr", 0.1818, 0.638, 0.6169], ["O", 0.2454, 0.8875, 0.0966], ["O", 0.1319, 0.4282, 0.2111], ["Sr", 0.565, 0.4445, 0.1223], ["Sr", 0.7374, 0.9916, 0.5372], ["Sr", 0.9747, 0.4382, 0.7215], ["Al", 0.9349, 0.8257, 0.0962], ["Sr", 0.684, 0.2383, 0.5781], ["O", 0.2187, 0.2473, 0.2999], ["O", 0.1214, 0.755, 0.7653], ["O", 0.2958, 0.0397, 0.3534], ["O", 0.792, 0.416, 0.0491], ["Sr", 0.87, 0.8382, 0.3565], ["O", 0.8068, 0.115, 0.676], ["Al", 0.0811, 0.8546, 0.8572], ["Sr", 0.1095, 0.9598, 0.5774], ["O", 0.9628, 0.9524, 0.1614], ["O", 0.6825, 0.5303, 0.2571], ["Sr", 0.4518, 0.2282, 0.6641], ["O", 0.9761, 0.5884, 0.6059], ["O", 0.0994, 0.2107, 0.7825], ["O", 0.4593, 0.5973, 0.1368], ["Sr", 0.2697, 0.1297, 0.8348], ["Sr", 0.8328, 0.3723, 0.2312], ["O", 0.3194, 0.2288, 0.5009], ["O", 0.0375, 0.8794, 0.4304], ["Al", 0.4632, 0.4901, 0.5283], ["N", 0.7799, 0.0907, 0.9186], ["Sr", 0.0876, 0.616, 0.8971], ["O", 0.1693, 0.4911, 0.7533], ["O", 0.1629, 0.6997, 0.1997], ["O", 0.2401, 0.6734, 0.9952], ["O", 0.7892, 0.4816, 0.8218], ["O", 0.4143, 0.0397, 0.7537], ["Sr", 0.4752, 0.285, 0.3941], ["Al", 0.762, 0.6213, 0.8604], ["Sr", 0.5238, 0.0264, 0.9384], ["Al", 0.8648, 0.4745, 0.948], ["O", 0.53, 0.3548, 0.9471], ["Al", 0.3032, 0.9291, 0.9755], ["O", 0.5518, 0.602, 0.512], ["Sr", 0.334, 0.2245, 0.1226], ["O", 0.9787, 0.9203, 0.7829], ["O", 0.2532, 0.839, 0.5648], ["Sr", 0.7821, 0.0265, 0.1157], ["Sr", 0.4954, 0.6417, 0.3197], ["Al", 0.1107, 0.2885, 0.211], ["O", 0.8011, 0.8454, 0.0488], ["N", 0.4133, 0.523, 0.8298], ["Sr", 0.2786, 0.5417, 0.1307], ["O", 0.6349, 0.2252, 0.7758], ["O", 0.7248, 0.203, 0.1928]]}, "structure_after_r2scan": {"lattice_angstrom": [[12.56, -0.121, 0.012], [-0.121, 12.487, 0.041], [0.012, 0.041, 12.43]], "sites_fractional": [["O", 0.7845, 0.717, 0.7469], ["O", 0.8714, 0.6214, 0.9483], ["O", 0.9952, 0.4392, 0.9198], ["Sr", 0.7013, 0.269, 0.9717], ["O", 0.9023, 0.7185, 0.1912], ["Sr", 0.7094, 0.4959, 0.4416], ["Sr", 0.5924, 0.4567, 0.7876], ["Sr", 0.6283, 0.7339, 0.6252], ["Sr", 0.015, 0.0475, 0.3216], ["Sr", 0.096, 0.0225, 0.057], ["Sr", 0.7951, 0.8791, 0.8626], ["O", 0.5606, 0.0845, 0.5817], ["N", 0.5564, 0.3801, 0.5719], ["N", 0.0451, 0.8125, 0.9941], ["O", 0.4173, 0.4676, 0.3914], ["Sr", 0.3975, 0.9458, 0.2071], ["Al", 0.4016, 0.3934, 0.9134], ["Sr", 0.0202, 0.582, 0.2494], ["O", 0.4128, 0.8682, 0.9322], ["Sr", 0.7407, 0.6463, 0.1007], ["O", 0.6394, 0.9835, 0.7736], ["Al", 0.7426, 0.1592, 0.3367], ["Al", 0.3152, 0.4673, 0.7477], ["Sr", 0.9491, 0.1078, 0.8], ["O", 0.3986, 0.811, 0.337], ["O", 0.4973, 0.2604, 0.2067], ["O", 0.3234, 0.3838, 0.0323], ["Sr", 0.4574, 0.6746, 0.958], ["Al", 0.2379, 0.1551, 0.41], ["Sr", 0.9235, 0.7632, 0.6251], ["O", 0.1161, 0.1285, 0.4824], ["O", 0.9838, 0.2511, 0.2675], ["Al", 0.0107, 0.5178, 0.4884], ["O", 0.7693, 0.8068, 0.5141], ["N", 0.8306, 0.0521, 0.37], ["O", 0.5627, 0.0459, 0.1264], ["Sr", 0.197, 0.7833, 0.3711], ["O", 0.4968, 0.8675, 0.6387], ["Al", 0.5853, 0.1553, 0.2095], ["N", 0.3275, 0.3216, 0.7978], ["O", 0.1963, 0.9457, 0.8755], ["Al", 0.7174, 0.106, 0.7888], ["O", 0.7634, 0.2832, 0.4068], ["O", 0.1314, 0.213, 0.0924], ["O", 0.6034, 0.1228, 0.3474], ["Sr", 0.3308, 0.8415, 0.7441], ["Sr", 0.1916, 0.2937, 0.6339], ["Al", 0.5282, 0.9952, 0.6868], ["Al", 0.1673, 0.7684, 0.075], ["O", 0.6466, 0.629, 0.9085], ["O", 0.3347, 0.0675, 0.006], ["O", 0.1211, 0.5895, 0.4279], ["Sr", 0.232, 0.4262, 0.3992], ["O", 0.0613, 0.3927, 0.5364], ["Sr", 0.1512, 0.3413, 0.9356], ["Sr", 0.9542, 0.2547, 0.4521], ["O", 0.909, 0.4893, 0.3965], ["O", 0.3364, 0.4919, 0.6032], ["Sr", 0.4056, 0.9373, 0.4786], ["Sr", 0.1855, 0.6376, 0.6164], ["O", 0.2399, 0.8918, 0.0966], ["O", 0.1319, 0.4287, 0.2056], ["Sr", 0.5506, 0.4364, 0.134], ["Sr", 0.7305, 0.9924, 0.5299], ["Sr", 0.9824, 0.4328, 0.7245], ["Al", 0.9304, 0.8193, 0.0929], ["Sr", 0.69, 0.2453, 0.5881], ["O", 0.2107, 0.2486, 0.3037], ["O", 0.1267, 0.759, 0.7614], ["O", 0.2962, 0.0441, 0.3469], ["O", 0.7912, 0.4269, 0.0509], ["Sr", 0.8662, 0.8376, 0.3466], ["O", 0.8069, 0.1147, 0.6747], ["Al", 0.0809, 0.8564, 0.8526], ["Sr", 0.1093, 0.9582, 0.5846], ["O", 0.9597, 0.9433, 0.1655], ["O", 0.6781, 0.5256, 0.2587], ["Sr", 0.4571, 0.2333, 0.6745], ["O", 0.9838, 0.5863, 0.6079], ["O", 0.0982, 0.2196, 0.7844], ["O", 0.4637, 0.602, 0.1371], ["Sr", 0.2678, 0.133, 0.8361], ["Sr", 0.8282, 0.3738, 0.2342], ["O", 0.3205, 0.2252, 0.503], ["O", 0.0284, 0.8704, 0.4422], ["Al", 0.4648, 0.4874, 0.5296], ["N", 0.7855, 0.0897, 0.9189], ["Sr", 0.088, 0.6191, 0.8936], ["O", 0.1723, 0.4914, 0.7558], ["O", 0.158, 0.702, 0.1987], ["O", 0.2385, 0.6798, 0.9939], ["O", 0.7962, 0.4791, 0.8171], ["O", 0.4139, 0.0422, 0.7543], ["Sr", 0.483, 0.2738, 0.4036], ["Al", 0.7706, 0.6216, 0.847], ["Sr", 0.5224, 0.0325, 0.9367], ["Al", 0.8678, 0.4788, 0.9467], ["O", 0.5335, 0.3579, 0.9505], ["Al", 0.3007, 0.9329, 0.9752], ["O", 0.5505, 0.603, 0.5135], ["Sr", 0.3271, 0.219, 0.1325], ["O", 0.9821, 0.9212, 0.7744], ["O", 0.2536, 0.8425, 0.5625], ["Sr", 0.7809, 0.0233, 0.1136], ["Sr", 0.4963, 0.644, 0.3233], ["Al", 0.1061, 0.2891, 0.2112], ["O", 0.7975, 0.8412, 0.0463], ["N", 0.4116, 0.5267, 0.8388], ["Sr", 0.2794, 0.5482, 0.1283], ["O", 0.6351, 0.2188, 0.7834], ["O", 0.7221, 0.2021, 0.1921]]}, "run_times": ["r²SCAN and HSE06 on the channel's crystal in our DFT code (8 atoms): 44 s on 16 vCPUs (Intel Xeon).", "melt and quench of the insulator on the channel with PET-MAD, 10 runs (237 atoms): 472 to 1,606 s each on 16 vCPUs (AMD EPYC, Intel Xeon).", "r²SCAN relaxation of the stack in our DFT code, 10 runs (237 atoms): 484 to 1,150 s each on 16 vCPUs (AMD EPYC, Intel Xeon).", "melt, quench and vibrations of the glass with PET-MAD, on its energy's gradient, 6 runs (111 atoms): 2,372 to 3,263 s each on 4 vCPUs (AMD EPYC, Intel Xeon).", "r²SCAN relaxation of the glass in our DFT code, 6 runs (111 atoms): 110 to 718 s each on 16 vCPUs (AMD EPYC, Intel Xeon).", "levels of the glass in our DFT code, once with HSE06 and twice with dielectric-dependent PBE0, 6 runs (111 atoms): 264 to 877 s each on 16 vCPUs (AMD EPYC, Intel Xeon)."]}